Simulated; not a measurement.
{"step": "Ni(tmeda)Cl2* + SiH3* → Ni(tmeda)Cl* + SiH3Cl*", "abbreviations": {"tmeda": "tetramethylethylenediamine, C6H16N2"}, "face": "Ni(111)", "about": "Part of a network of reactions for the thermal atomic layer deposition of Ni on itself. The slab was cut from the crystal at rev-vdW-DF2's lattice (a = 3.497 Å), and is 6.1 Å thick, with its lowest 50% of atoms held. It's a magnet in rev-vdW-DF2, with up to 0.7 μB on an atom, and the learned potentials that proposed its structures take no spin. In rev-vdW-DF2's tests of this slab with Cl, CO and an adatom, a finer k-mesh than the energies' moved an energy of adsorption by up to 0.01 eV (0.8%), a wider cell (where the site was the same) by 0.007 eV (0.4%), and more held layers by 0.01 eV (0.6%), where the percentages are of those energies' mean size. r²SCAN+rVV10 makes the clean slab a stronger magnet than rev-vdW-DF2 does (0.81 μB an atom against 0.65), and can stand apart on it: counted from CH₄ and H₂, it puts a C atom 0.48 eV higher, against at most 0.13 on the pure metals without spin.", "method": "Plane-wave PAW DFT in our DFT code. rev-vdW-DF2 made the structures and vibrations, from starts that learned potentials proposed, and r²SCAN+rVV10, optB88-vdW and RPBE are single points on those structures. optB88-vdW is close kin to rev-vdW-DF2, so their agreement shows little, and RPBE has no dispersion, so it binds large fragments too weakly. A star marks what is adsorbed. Each fragment is alone in its cell on a clean face, where a film that grows is crowded and rough. Energies are electronic, with no zero-point energy unless they say so. The slab is Ni100, with its lowest 50 atoms held, in a cell of 1.32 nm² by 25 Å, with a dipole correction. Its k-mesh is 2×2 shifted for structures and 2×2 shifted for energies, which are extrapolated from a Gaussian smearing of 0.2 eV. Each energy had a search for lower electronic states. rev-vdW-DF2's also tested for a magnet, and the other methods have spin only where it found one. Reactants and products are each at their lowest found, and apart, from runs that aren't among those timed here. For a metal complex that any cycle doses, a whole silane, H2, O2, O3 and N2O, that is only among the forms in which it lands from the gas.", "search": "The learned potential PET-MAD began 36 scans and 80 guesses with the bonds half made, and refined the lowest.", "known_errors": ["Against 9 binding energies of H, O and small molecules on Ru, Rh and Ir, derived from measurements, the mean absolute error was 0.33 eV (29% of the mean size) in rev-vdW-DF2, 0.49 (43%) in r²SCAN+rVV10, 0.33 (29%) in optB88-vdW and 0.29 (25%) in RPBE. In rev-vdW-DF2, all of them were too strong. RPBE's error is mostly that of NH₃ and two alkanes, which it binds too weakly or not at all. In rev-vdW-DF2, 7 differences between them of over 0.2 eV (0.61 on average) were 25% off, and 100% had the right sign. So rev-vdW-DF2 missed our pass mark (0.2 eV and 25%, with differences under 50% off and 85% right in sign). Trends between faces are barely tested. No measured case had a halogen, a precursor or a large ligand, or was on Mo or a compound.", "In all 26 whole reactions that were checked against tabulated enthalpies (of metal halides, carbonyls and RuO₄), all four methods put the way from the gaseous precursor to the film too far uphill, by a mean 1.6 to 1.9 eV a molecule (47% to 57% of the mean size). Their spread doesn't show this error, and how it's shared among the steps is unknown.", "A random 162 steps were searched again on PET-MAD alone, about three times as hard and from another seed. In rev-vdW-DF2 its top was over 0.1 eV lower (about 14% of a typical barrier) in 24, and that much higher in 11. Only 10 of the lower ones were converged saddles that lead to the products, and those were at most 0.5 eV lower.", "As a test of the program alone, VASP made r²SCAN+rVV10 single points on the same structures for 1099 steps of smaller fragments without spin. Its barriers differed from our DFT code's by a mean 0.004 eV (0.6% of their mean size), and by at most 0.03."], "outcome": "Its barrier is unknown, which doesn't show that the step is slow. The search with the potential found no path from these reactants to these products.", "notes": ["SiH3Cl* has no energy, as it relaxed to SiCl* + 3 H*.", "Ni(tmeda)Cl2* is taken as it lands from the gas, with no full bond from its Ni to the slab. A form with one may be much lower, and may be the one in which it lands on another face.", "Whatever has over nine atoms other than H is in a wider cell than the rest. Each energy is taken against its own cell's clean slab."], "run_times": ["a search for a fragment's poses with the learned potential PET-MAD (127 atoms): 1,421 s on 16 vCPUs (Intel Xeon).", "a search for a step's saddles with the learned potential PET-MAD (131 atoms): 2,189 s on 16 vCPUs (AMD EPYC)."]}